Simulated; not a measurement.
{"formula": "AgGaP2Se6", "space_group": "P-31c", "property": "point defect", "of": {"defect": "As on Se's site"}, "method": {"name": "HSE06 supercell at one k-point, with the atoms held where r²SCAN+rVV10 left them after a search in PBEsol, and corrected for its size", "program": "VASP 6.6.1, with our DFT code for the band gap and the permittivities, and pydefect 0.10.1 for the correction"}, "notes": ["Charges from +1 to −1 were calculated, in a supercell of 60 atoms whose images lie 11.0 Å apart. There, at one mean-value k-point, away from Γ, VASP relaxed ten defect structures with PBEsol, and then, with r²SCAN+rVV10, the best at each charge that the defect held. A relaxation stops, often at its first step in the second functional, once it is predicted to gain under 4 meV more in the first or 8 meV in the second, and that gain is counted. One that runs out of steps may have up to 50 meV left. The size correction (after Kumagai and Oba) uses a static permittivity of 6.4 to 18.6 by axis.", "Only the nearest neighbours are listed, so longer bonds may be left out.", "The remaining notes are on the crystal's structure and ground state.", "A real form can lie above another if it is made at high pressure or temperature. DFT can also misrank two forms, as r²SCAN puts rutile above anatase, and hcp Co above bcc.", "r²SCAN+rVV10 puts Cu's and Ag's filled d levels too high, so such a compound's gap is typically 0.6 to 1.1 eV too narrow, and can close."], "caution": "The crystal's structure or ground state is in some doubt; see the notes after the results.", "values": {"host_band_gap_eV": 1.36, "stable_charges": [0, -1], "transition_levels": [{"charges": "0/-1", "above_valence_band_eV": 0.81, "below_conduction_band_eV": 0.55}]}, "structure": {"cell": {"a": 6.372, "c": 13.404}, "sites": [["Ag", "2c", "1/3", "2/3", 0.25], ["Ga", "2a", 0, 0, 0.25], ["P", "4f", "1/3", "2/3", 0.6665], ["Se", "12i", 0.0171, 0.32, 0.6222]], "relaxed_in": "r²SCAN+rVV10", "starting_structure": "a measured one from the Crystallography Open Database"}, "ground_state": {"method": "r²SCAN+rVV10", "program": "our DFT code", "energy_above_hull_meV_per_atom": 6, "magnetic_order": "none"}, "notes_on_the_results": {"notes": ["VASP then ran HSE06 on four of the defect's structures and on the perfect cell, with the atoms held. Those are the states that were stable in r²SCAN or might become so, and the hybrid hasn't tested any other charge. The valence-band top is the perfect cell's highest level, moved by r²SCAN's step from its k-point to the true top, and the gap of 1.4 eV is HSE06's by our DFT code.", "As the Fermi level rises through the gap, the defect's charge goes from 0 to −1. (0/−1) lies 0.81 eV above the valence-band top and 0.55 eV below the conduction-band bottom. No positive state was found to be stable in the gap (though the crossing (+1/0) lies only 0.03 eV inside the valence band).", "Counting from the valence-band top, the study from r²SCAN+rVV10's energies, in the same gap, has (0/−1) at 0.84 eV.", "At a charge of −1, it has 1 P at 2.25 Å, 1 Ga at 2.47 Å and 1 Ag at 2.65 Å, where Se had 1 P at 2.20 Å and 1 Ga at 2.62 Å. At a charge of 0, with one unpaired electron and 56% of the atoms' spin on one As and one Ag, it has 1 P at 2.28 Å, 1 Ga at 2.50 Å and 1 Ag at 2.67 Å, where Se had 1 P at 2.20 Å, 1 Ga at 2.62 Å and 1 Ag at 2.85 Å.", "The remaining notes are on the crystal's structure and ground state.", "The crystal lies 6 meV per atom above another structure of this formula, a measured one (COD 1509346) in space group Pbca."], "on_the_method": {"known_error": "Only two deep acceptors' levels were checked, which were 0.06 and 0.13 eV deeper than measured."}}, "run_times": {"this_property": ["Our DFT code, r²SCAN single point, 2 runs (20 atoms): 14 s (32 k-points) and 25 s (108 k-points) on 4 vCPUs (AMD EPYC).", "Our DFT code, r²SCAN single point with band energies, 3 runs (20 atoms, 75 k-points): from 13 s (bands at 33 k-points) to 18 s (bands at 54 k-points) on 16 vCPUs (AMD EPYC), summing to 44 s.", "Our DFT code, HSE06 single point with band energies (20 atoms, 48 k-points, bands at 2 k-points): 2.4 min on 32 vCPUs (AMD EPYC).", "Our DFT code, r²SCAN single point with band energies (20 atoms, 48 k-points, bands at 4 k-points): 22 s on 4 vCPUs (AMD EPYC).", "Our DFT code, r²SCAN DFPT Γ-point phonons, permittivity and Born charges with their ground state (20 atoms, 75 k-points, 147-point k-mesh for the density and further k-points of its own for the field's response): 2.8 min on 16 vCPUs (AMD EPYC).", "pydefect, finite-size charge corrections, 30 runs: 2 to 5 s each on 4 vCPUs (Intel Xeon), summing to 81 s.", "Its runs, timed or not, include those on the perfect crystal, and the semilocal search for the defect's structures."]}}